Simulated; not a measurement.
{"formula": "NaPu4O12", "space_group": "P-1", "property": "magnetic ordering temperature, exchange couplings and magnons", "method": {"name": "r²SCAN+U (U = 1 eV on Pu) fit to collinear orders' energies, with a classical Monte Carlo", "program": "The DFT code and UppASD 6.0.2", "known_error": "Our tests had too few crystals with such spins to give its error."}, "notes": ["The couplings are from the energies of collinear orders, with the relaxed crystal held. 24 runs were made, in cells of up to 34 atoms. The k-meshes have 16 to 48 points.", "The Curie–Weiss temperature is much rougher than an ordering temperature, and can have the wrong sign where couplings compete.", "With a U the couplings and magnons may still be too strong. Classical spins order too low, which can hide that in the temperature.", "An element's sites are numbered as they come in the structure.", "The remaining notes are on the crystal's structure and ground state.", "With spin–orbit coupling a gap in r²SCAN+U is usually too narrow, so it needn't be nearer the real one than the gap without.", "r²SCAN+U can choose the wrong magnetic order, or give one to a crystal that really has none.", "With a U, an order of the f orbitals can distort a crystal far more than it really does."], "caution": "Some of these results are doubtful; see the notes after them.", "values": {"curie_temperature_K": null}, "structure": {"cell": {"a": 6.801, "b": 7.15, "c": 7.22, "alpha": 110.08, "beta": 108, "gamma": 108.05}, "sites": [["Na", "1a", 0, 0, 0], ["Pu", "1b", 0, 0, 0.5], ["Pu", "1c", 0, 0.5, 0], ["Pu", "1d", 0.5, 0, 0], ["Pu", "1h", 0.5, 0.5, 0.5], ["O", "2i", 0.0788, 0.829, 0.3058], ["O", "2i", 0.1641, 0.4109, 0.186], ["O", "2i", 0.2112, 0.9684, 0.7927], ["O", "2i", 0.2703, 0.6685, 0.0053], ["O", "2i", 0.3043, 0.3321, 0.5737], ["O", "2i", 0.4574, 0.1702, 0.2432]], "relaxed_in": "r²SCAN+U (U = 1 eV on Pu)", "starting_structure": "a calculated one from the Alexandria database"}, "ground_state": {"method": "r²SCAN+U", "program": "dft", "energy_above_hull_meV_per_atom": 149, "magnetic_order": "ferrimagnetic"}, "notes_on_the_results": {"notes": ["Because of the f moments of Pu, none of the figures below is given as a value.", "They are fitted to E = −Σ J e·e over pairs of unit vectors, so a positive J favours parallel spins. There are 16 couplings, out to 5.9 Å, which take in those of longer bonds. Of the couplings, 4 are too small to tell from none, and taken as none. The fit misses the energies by 0.03 meV per spin, where those energies span 12 meV per spin. The spins are Pu3 2.0, Pu4 3.0, Pu2 1.0 and Pu1 3.0 μB, by the orders' net moments. Spin–orbit coupling is left out, and the functional describes the f moments of Pu badly, so what follows may be far from the truth.", "The chief couplings in meV, each with the first atom's number of such neighbours and how their spins lie: Pu3–Pu2 +0.46 (2 at 4.10 Å, opposed), +0.28 (2 at 5.65 Å, opposed); Pu4–Pu1 +3.49 (2 at 4.10 Å, parallel), +0.27 (2 at 5.65 Å, parallel); Pu3–Pu4 +2.94 (2 at 4.12 Å, parallel); Pu2–Pu1 −4.54 (2 at 4.12 Å, opposed), +0.10 (2 at 5.89 Å, opposed); Pu3–Pu1 +2.08 (2 at 4.12 Å, parallel), +0.20 (2 at 5.67 Å, parallel), +0.17 (2 at 5.94 Å, parallel); Pu4–Pu2 +0.80 (2 at 4.12 Å, opposed), +0.05 (2 at 5.67 Å, opposed).", "All of one atom's couplings add up to: Pu3 +9.29, Pu4 +11.7, Pu2 +5.72, Pu1 +21.3 meV. In such a sum each counts as positive where it favours this order. In the model, parallel spins lie 2.9 meV per spin above this order, with the structure held.", "This order isn't quite stable in the model, but cooling it in UppASD finds nothing that is lower by a thousandth of its energy.", "In a classical Monte Carlo (UppASD) it orders at 30 K, against 52 K in mean field. The Curie–Weiss temperature is +38 K for these classical spins. In a ferrimagnet the Curie–Weiss temperature describes only the susceptibility far above the transition, and says little about the transition itself.", "Since this order isn't stable in the model, it has no magnons.", "With the same couplings, quantum spins that all had one S would have mean-field and Curie–Weiss temperatures (S + 1)/S times as large as these classical ones. But the model's moments differ in size, and if the real spins do too, no such factor holds.", "The remaining notes are on the crystal's structure and ground state.", "The crystal's relaxation began in space group Immm with 17 atoms in the primitive cell, and didn't keep that symmetry.", "The ground state's moments on plutonium are the spins alone, without the orbital moments that spin–orbit coupling brings. The real moments on plutonium, and their order, may be quite different, or they may vanish."]}, "run_times": {"this_property": ["r²SCAN+U single point, 24 runs (spin-polarised): from 48 s (17 atoms, 48 k-points) to 3.1 min (34 atoms, 18 k-points) on 16 vCPUs (Intel Xeon), summing to 37 min.", "UppASD, classical Heisenberg Monte Carlo temperature scan with the model's ground state (4 spins and 24 couplings per cell, supercells of some thousands of spins): 26 s on 16 vCPUs (AMD EPYC).", "Together these used 9.9 vCPU-hours."]}}